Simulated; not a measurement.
{"formula": "Cu6SnWS8", "space_group": "F-43m", "property": "point defect", "of": {"defect": "W on Sn's site"}, "method": {"name": "HSE06 supercell at one k-point, with the atoms held where r²SCAN left them after a search in PBEsol, and corrected for its size", "program": "VASP 6.6.1, with our DFT code for the band gap and the permittivities, and pydefect 0.10.1 for the correction", "known_error": "This sort of defect wasn't checked systematically, but donors' levels deeper than 0.1 eV were 0.3 eV from measured ones on average, and anion vacancies' 0.5 eV."}, "notes": ["Charges from +2 to 0 were calculated, in a supercell of 64 atoms whose images lie 10.8 Å apart. There, at one mean-value k-point, away from Γ, VASP relaxed eight defect structures with PBEsol, and then, with r²SCAN, the best at each charge that the defect held. A relaxation stops, often at its first step in the second functional, once it is predicted to gain under 4 meV more in the first or 8 meV in the second, and that gain is counted. One that runs out of steps may have up to 50 meV left. The size correction (after Kumagai and Oba) uses a static permittivity of 8.4.", "Each charge's spin was chosen in PBEsol, at a k-point that splits degenerate levels, so a higher one may be the true one. Only the nearest neighbours are listed, so longer bonds may be left out.", "The remaining notes are on the crystal's structure and ground state.", "r²SCAN puts Cu's and Ag's filled d levels too high, so such a compound's gap is typically 0.6 to 1.1 eV too narrow, and can close."], "caution": "The crystal's structure or ground state is in some doubt; see the notes after the results.", "values": {"host_band_gap_eV": 1.6, "stable_charges": [2, 1, 0], "further_charges_may_be_stable": true, "transition_levels": [{"charges": "+2/+1", "above_valence_band_eV": 0.26, "below_conduction_band_eV": 1.35}, {"charges": "+1/0", "above_valence_band_eV": 0.78, "below_conduction_band_eV": 0.83}]}, "structure": {"cell": {"a": 10.808}, "sites": [["Cu", "24f", 0.2515, 0, 0], ["Sn", "4c", 0.25, 0.25, 0.25], ["W", "4a", 0, 0, 0], ["S", "16e", 0.3803, 0.3803, 0.3803], ["S", "16e", 0.8795, 0.8795, 0.8795]], "relaxed_in": "r²SCAN", "starting_structure": "a calculated one from the Materials Cloud three-dimensional crystals database, as copied in the data set Massive Atomic Diversity"}, "ground_state": {"method": "r²SCAN", "program": "our DFT code", "energy_above_hull_meV_per_atom": 0, "magnetic_order": "none"}, "notes_on_the_results": {"notes": ["VASP then ran HSE06 on three of the defect's structures and on the perfect cell, with the atoms held. Those are the states that were stable in r²SCAN or might become so, and the hybrid hasn't tested any other charge. The valence-band top is the perfect cell's highest level, moved by r²SCAN's step from its k-point to the true top, and the gap of 1.6 eV is HSE06's by our DFT code. These values leave out spin–orbit coupling, which narrows the ground state's gap by 0.03 eV.", "As the Fermi level rises through the gap, the defect's charge goes from +2 to +1, then 0. (+2/+1) lies 0.26 eV above the valence-band top and 1.35 eV below the conduction-band bottom. (+1/0) lies 0.78 eV above the valence-band top and 0.83 eV below the conduction-band bottom. No negative state was found to be stable in the gap.", "Counting from the valence-band top, the study from r²SCAN's energies, in the same gap, has (+2/+1) at 0.60 eV; (+1/0) at 0.99 eV.", "At a charge of +2, it has 4 S at 2.25 Å, where Sn had 4 S at 2.44 Å. At a charge of +1, with one unpaired electron and 85% of the atoms' spin on one W, it has 4 S at 2.28 Å, where Sn had 4 S at 2.44 Å. At a charge of 0, with two unpaired electrons and 84% of the atoms' spin on one W, it has 4 S at 2.30 Å, where Sn had 4 S at 2.44 Å.", "Where W has a partly filled d or f shell, its levels are less sure, since its structures and spins are r²SCAN's, and a hybrid too can misplace such a shell. No run was made at a negative charge, since the search stops where PBEsol shows no level of the defect's own for more electrons, so such a state isn't ruled out. That near the valence-band top, and at so high a charge, (+2/+1) may not lie in the gap at all, given the error of the correction for the cell's size.", "The remaining notes are on the crystal's structure and ground state.", "Learned potentials relaxed some other structures of this formula and put them higher, and DFT didn't calculate them, so one may still be lower."]}, "run_times": {"this_property": ["Our DFT code, r²SCAN single point (16 atoms, 3×3×3 k-mesh): 11 s on 4 vCPUs (AMD EPYC).", "Our DFT code, HSE06 single point (16 atoms, 4×4×4 k-mesh): 38 s on 16 vCPUs (AMD EPYC).", "Our DFT code, r²SCAN single point with band energies (16 atoms, 4×4×4 k-mesh, bands at 4 k-points): 13 s on 4 vCPUs (AMD EPYC).", "Our DFT code, r²SCAN DFPT Γ-point phonons, permittivity and Born charges with their ground state (16 atoms, 5×5×5 k-mesh, further k-points of its own for the field's response): 98 s on 16 vCPUs (AMD EPYC).", "pydefect, finite-size charge corrections, 7 runs: 2 to 3 s each on 4 vCPUs (AMD EPYC), summing to 17 s.", "Its runs, timed or not, include those on the perfect crystal, and the semilocal search for the defect's structures."]}}